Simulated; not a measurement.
{"formula": "CsV(C2O4)2·6H2O", "space_group": "C2/m", "property": "effective masses", "method": {"name": "r²SCAN+U+rVV10 without spin–orbit coupling or phonons, as the bare bands' conductivity masses, averaged over each edge's carriers at 300 K", "program": "The DFT code and BoltzTraP2 26.3.1"}, "notes": ["A carrier's mass is the harmonic mean over directions.", "The distance to the next band is the least at one k-point, among the states within 0.1 eV of the edge.", "A density-of-states mass is that of one band with both spins which would hold as many carriers.", "The moments are held in their order, which a real crystal may have lost at 300 K. Another order, even of nearly the same energy, can halve or double a heavy mass.", "Values are capped at 50 mₑ. A heavier mass is only rough, and the interpolation's noise can make it far too light.", "These masses can depend strongly on the U, and with the same U two codes differed by a quarter in one of our tests. Real carriers in such a crystal may hop as small polarons, which are left out.", "Coordinates of k are in the reciprocal axes of the conventional cell.", "The remaining notes are on the crystal's structure and ground state.", "In our tests on oxides, the gap in r²SCAN with a U missed measured ones by 0.5 eV on average, and was about as often too wide as too narrow.", "r²SCAN+U+rVV10 can choose the wrong magnetic order, or give one to a crystal that really has none."], "caution": "Some of these results are doubtful; see the notes after them.", "structure": {"cell": {"a": 8.809, "b": 7.402, "c": 10.278, "beta": 100.51}, "sites": [["Cs", "2a", 0, 0, 0], ["V", "2d", 0, 0.5, 0.5], ["H", "4i", 0.1975, 0, 0.4758], ["H", "4i", 0.2814, 0, 0.6407], ["H", "8j", 0.0051, 0.107, 0.3427], ["H", "8j", 0.2328, 0.3931, 0.1706], ["C", "8j", 0.1314, 0.3958, 0.762], ["O", "4i", 0.0705, 0, 0.342], ["O", "4i", 0.2937, 0, 0.5447], ["O", "4i", 0.3115, 0, 0.7939], ["O", "8j", 0.073, 0.3248, 0.6499], ["O", "8j", 0.186, 0.312, 0.8631]], "relaxed_in": "r²SCAN+U+rVV10 (U = 1 eV on V)", "starting_structure": "a calculated one from the Materials Project"}, "values": {"electron_mass_mₑ": "over 50", "electron_masses_by_direction_mₑ": {"along a": "over 50", "along b": "over 50", "normal to the ab plane": "over 50"}, "electron_density_of_states_mass_mₑ": 17, "effective_density_of_conduction_states_at_300_K_per_cm3": 1.7e+21, "conduction_bottom_at": "zone-boundary point k = (0, 0, 0.5)", "distance_to_the_next_conduction_band_of_its_spin_eV": 0.78, "distance_to_the_conduction_bottom_of_the_other_spin_eV": 0.85, "hole_mass_mₑ": "over 50", "hole_masses_by_direction_mₑ": {"at 14° from [101]": "over 50", "along b": "over 50", "at 20° from a": "over 50"}, "hole_density_of_states_mass_mₑ": 18, "effective_density_of_valence_states_at_300_K_per_cm3": 1.9e+21, "valence_top_at": "zone-boundary point k = (1, 0, −0.5)", "distance_to_the_next_valence_band_of_its_spin_eV": 0.09, "distance_to_the_valence_top_of_the_other_spin_eV": 1.03}, "ground_state": {"method": "r²SCAN+U+rVV10", "program": "dft", "energy_above_hull_meV_per_atom": 26, "magnetic_order": "ferromagnetic", "kind_of_order_is_decided_in_this_method": false}, "notes_on_the_results": {"notes": ["Electrons, whose edge lies at the zone-boundary point k = (0, 0, 0.5): 160 mₑ along a, 220 along b and 2600 normal to the ab plane, with a harmonic mean of 270. Their density-of-states mass, that of one band with both spins which would hold as many carriers as all their valleys do, is 16.9 mₑ. At the edge's own wavevector, the next band of its spin lies 1.01 eV higher. Among the states within 0.1 eV of the edge, that vertical distance falls to about 0.78 eV. The other spin's edge lies about 0.85 eV higher.", "Holes, whose edge lies at the zone-boundary point k = (1, 0, −0.5): 110 mₑ at 14° from [101], 460 along b and 580 at 20° from a, with a harmonic mean of 220. Their density-of-states mass, that of one band with both spins which would hold as many carriers as all their valleys do, is 18.2 mₑ. At the edge's own wavevector, the next band of its spin lies 0.10 eV lower. Among the states within 0.1 eV of the edge, that vertical distance falls to about 0.09 eV. The other spin's edge lies about 1.03 eV lower.", "The gap of these bands, 2.17 eV, is well under HSE06's, 3.80, but HSE06 can overstate the gaps of such compounds, so either may be the nearer.", "The remaining notes are on the crystal's structure and ground state.", "The crystal's relaxation began in space group C2 with 32 atoms in the primitive cell, and ended within 0.03 Å of the higher symmetry of space group C2/m.", "The magnetic order is undecided, since the lowest states are too close to rank with confidence."], "on_the_method": {"known_error": "We have no test on magnets or on bands as narrow as its electrons' and holes', whose masses depend strongly on the functional and the U, and whose real carriers often hop as small polarons."}}, "run_times": {"this_property": ["r²SCAN+U+rVV10 single point with band energies, 4 runs (32 atoms, 120 k-points, spin-polarised): from 44 s (bands at 40 k-points) to 2.5 min (bands at 320 k-points) on 16 vCPUs (Intel Xeon), summing to 6.2 min.", "BoltzTraP2, band interpolation and Boltzmann transport (32 atoms, 3 bands, 57 irreducible k-points): 2 s on 4 vCPUs (AMD EPYC).", "Together these used 99 vCPU-minutes."]}}